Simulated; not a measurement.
{"formula": "Nb9O21(PO4)", "space_group": "I-4", "property": "surface energy and band edges", "of": {"face": "(1 0 1)", "terminations": ["half a plane of O, with O at 0.38 Å beneath it as cut", "half a plane of O, with O at 0.39 Å beneath it as cut"]}, "method": {"name": "r²SCAN on a slab", "program": "dft"}, "notes": ["The cut leaves half of one plane on each side, and a face that ends in a whole plane can have very different values.", "The cut breaks 7.9 Nb–O (1.91 to 2.04 Å) bonds per nm², for the two new faces together.", "The slab's two sides differ, so its energy and stress are their means, and any pair of numbers is in the order of the terminations.", "The slab is bare and stoichiometric. A learned potential (PET-OMat) chose its cut.", "The remaining notes are on the crystal's structure and ground state.", "The gap in r²SCAN is typically 20 to 30% too narrow, by our tests."], "caution": "Some of these results are doubtful; see the notes after them.", "values": {"mean_surface_energy_J_per_m2": null, "ionisation_energy_eV": null, "electron_affinity_eV": null}, "structure": {"cell": {"a": 15.671, "c": 3.823}, "sites": [["Nb", "2a", 0, 0, 0], ["Nb", "8g", 0.1093, 0.2181, -0.0068], ["Nb", "8g", 0.1131, 0.6709, -0.0036], ["P", "2c", 0, 0.5, 0.25], ["O", "2b", 0, 0, 0.5], ["O", "8g", 0.0106, 0.7198, -0.0097], ["O", "8g", 0.0508, 0.4352, 0.469], ["O", "8g", 0.053, 0.116, -0.0023], ["O", "8g", 0.1128, 0.252, 0.4912], ["O", "8g", 0.1554, 0.3553, -0.0095], ["O", "8g", 0.1753, 0.7799, 0.0175]], "relaxed_in": "r²SCAN", "starting_structure": "a measured one from the Crystallography Open Database", "slab": {"atoms": 175, "thickness_A": 18.6, "surface_cell": {"a": 11.24, "b": 11.24, "gamma": 88.3}}}, "ground_state": {"method": "r²SCAN", "program": "dft", "energy_above_hull_meV_per_atom": 0, "magnetic_order": "none"}, "notes_on_the_results": {"notes": ["As cut, the slab has an electric field inside, from a polar cut or from charge that passes between its sides, and it wasn't relaxed. Another termination of this face needn't have one. Such a field tilts a slab's levels, and makes its energy depend on its thickness. So its figures are unreliable, and none is given as a value."], "on_the_method": {"known_error": "None applies, since it gives no value."}}, "run_times": {"this_property": ["The learned potential PET-OMat, first guess at the structure, which DFT may not use (35 atoms): 13 s on 4 vCPUs (AMD EPYC).", "The learned potential PET-OMat, screening and relaxations of candidate slabs, 7 runs: from 11 s (at most 128 atoms) to 11 min (at most 128 atoms, 7 faces) on 16 vCPUs, summing to 42 min.", "r²SCAN single point, 24 runs: from 16 s (70 atoms, 4 k-points, cell with vacuum) to 13 min (175 atoms, 25 k-points, cell with vacuum) on 16 vCPUs (AMD EPYC), summing to 81 min.", "r²SCAN single point, 5 runs (35 atoms): from 50 s (32 k-points) to 79 s (48 k-points) on 4 vCPUs (AMD EPYC), summing to 5.3 min.", "r²SCAN single point, 2 runs (210 atoms, 25 k-points, cell with vacuum): 9.8 to 10 min each on 32 vCPUs (AMD EPYC).", "r²SCAN relaxation in a fixed cell, 7 runs (cell with vacuum): from 57 s (70 atoms, 10 k-points, 8 steps) to 15 min (175 atoms, 20 k-points, 11 steps) on 16 vCPUs (AMD EPYC), summing to 32 min.", "r²SCAN single point with band energies, 2 runs (cell with vacuum): 2.7 min (105 atoms, 12 k-points, bands at 21 k-points) and 5.0 min (175 atoms, 6 k-points, bands at 15 k-points) on 16 vCPUs (AMD EPYC).", "r²SCAN single point with band energies (35 atoms, 24 k-points, bands at 1 k-point): 30 s on 4 vCPUs (AMD EPYC).", "HSE06 single point with band energies (35 atoms, 24 k-points, bands at 4 k-points): 96 s on 16 vCPUs (AMD EPYC).", "HSE06 single point, 3 runs (cell with vacuum): from 2.0 min (70 atoms, 4 k-points) to 12 min (105 atoms, 6 k-points) on 16 vCPUs (AMD EPYC), summing to 20 min.", "Together these used 60 vCPU-hours.", "These runs were for 10 cuts of its faces together."]}}